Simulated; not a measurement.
{"series": "Exchange of I in RhI3 with a co-reactant, in the gas", "what_changes": "the co-reactant", "about": "These values are gathered from the members' own records, and the series may have further members that aren't given here. A pair of members is compared in the methods that have both. The methods disagree on it if two put it in opposite orders, each by more than any stated margin, and it's otherwise too close to tell if one is within that margin. Signs are counted likewise. A percentage is null where the mean size is within the margin. Agreement between methods doesn't show that they're right.", "quantities": [{"quantity": "the reaction's enthalpy at 298 K, in kJ/mol", "methods_and_checks": ["Single points, in Gaussian bases, on PBE0-D3(BJ) structures, with shared vibrational and spin–orbit terms. CCSD(T) is in a triple-zeta basis, with MP2's correction to quadruple zeta. A member may never have been made. The check that follows covers only the members that are marked as within it. On 30 measured exchange enthalpies (nearly all the mean, per ligand, of replacing all of a centre's halides, methyls or hydrides with HF or water), ωB97M-V is off by a mean of 5 kJ/mol (11%), and passes the marks that were set beforehand."], "members": [{"member": "H2, which leaves H on the centre and gives H–I", "note": "The methods disagree on the spin of RhHI2: the triplet is lower in r²SCAN-D4. Every value is for the singlet.", "ωB97M-V": 38.6, "PBE0-D3(BJ)": 51.3, "r²SCAN-D4": 63.4, "ωB97M(2)": 63.5, "CCSD(T)": 49.0}, {"member": "SiH4, which leaves H on the centre and gives SiH3–I", "note": "The methods disagree on the spin of RhHI2: the triplet is lower in r²SCAN-D4. Every value is for the singlet.", "ωB97M-V": -22.3, "PBE0-D3(BJ)": -13.4, "r²SCAN-D4": -2.7, "ωB97M(2)": 1.4, "CCSD(T)": -12.3}, {"member": "NH3, which leaves NH2 on the centre and gives H–I", "note": "In ωB97M-V the triplet of RhI2(NH2) is only 17 kJ/mol higher, which is too little to be sure of its spin.", "ωB97M-V": 86.3, "PBE0-D3(BJ)": 81.3, "r²SCAN-D4": 74.8, "ωB97M(2)": 93.4, "CCSD(T)": 81.6}], "agreement": {"margin": 4.0, "all methods": {"on_each_member's_sign": {"agree": 2, "disagree": 0, "too_close_to_tell": 1}, "on_each_pair's_order": {"agree": 3, "disagree": 0}}, "PBE0-D3(BJ) against ωB97M-V": {"on_each_member's_sign": {"agree": 3, "disagree": 0}, "on_each_pair's_order": {"agree": 3, "disagree": 0}, "mean_difference": 5.53, "mean_absolute_difference_as_percent_of_the_mean_size": 18.1, "mean_absolute_difference_in_changes_between_members_as_percent_of_their_mean_size": 16.3}, "r²SCAN-D4 against ωB97M-V": {"on_each_member's_sign": {"agree": 2, "disagree": 0, "too_close_to_tell": 1}, "on_each_pair's_order": {"agree": 3, "disagree": 0}, "mean_difference": 11.0, "mean_absolute_difference_as_percent_of_the_mean_size": 38.0, "mean_absolute_difference_in_changes_between_members_as_percent_of_their_mean_size": 33.4}, "ωB97M(2) against ωB97M-V": {"on_each_member's_sign": {"agree": 2, "disagree": 0, "too_close_to_tell": 1}, "on_each_pair's_order": {"agree": 3, "disagree": 0}, "mean_difference": 18.6, "mean_absolute_difference_as_percent_of_the_mean_size": 37.8, "mean_absolute_difference_in_changes_between_members_as_percent_of_their_mean_size": 16.4}, "CCSD(T) against ωB97M-V": {"on_each_member's_sign": {"agree": 3, "disagree": 0}, "on_each_pair's_order": {"agree": 3, "disagree": 0}, "mean_difference": 5.23, "mean_absolute_difference_as_percent_of_the_mean_size": 17.1, "mean_absolute_difference_in_changes_between_members_as_percent_of_their_mean_size": 13.9}}}]}